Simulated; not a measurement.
{"formula": "Mn3Pa2O8", "space_group": "C2/m", "property": "orbital make-up of the electronic states", "method": {"name": "r²SCAN+U (U = 1.7 eV on Mn), with Löwdin's projections of the states", "program": "our DFT code", "known_error": "In our tests on eleven compounds of Cr to Ni, VASP's U, which acts on other orbitals than our DFT code's, gave the d states 1 to 9 points more of the valence edge, in one made the lowest empty state another band's, and moved the d states' centre up by up to 0.4 eV and the anion's p down by up to 0.6 in the five where those were compared, while another choice of orbitals often changes a share by 10 to 60% of itself."}, "notes": ["Our DFT code projects the states on free atoms' orbitals, made orthogonal by Löwdin's method, and our own script averages over energy, so counts and shares are approximate.", "A shell's centre is the mean energy of the middle 80% of its filled states, over all its element's atoms, and its marks are the means around their 10% and 90% points. Its count includes its share of the bonds, so a formally empty shell has one too.", "What a shell has below the lowest energy that is counted, as in the 2s bands of N, O and F, is left out, so its count can be short.", "Energies are from the valence-band top, and states are counted down to −12 eV. A shell may have gaps between its marks, so its centre is a mean and needn't be a level. Weight in a distant band can pull a mark far out, and the centre too.", "The U lowers the filled states of the shell that it acts on and raises the empty ones, so these figures depend on its size.", "In reality the 5f states of Pa are much changed by spin–orbit coupling and by correlation, which are left out, so their figures are only a rough guide.", "The shares of the highest filled and the lowest empty state are means over any states that are degenerate with them. Those within 0.3 eV can differ, since a flatter band nearby can outweigh that state.", "The rest of the states lies in shells that aren't named, such as most elements' outer s, or in no orbital, as between the atoms. Most metals' empty p shells aren't projected on, so their neighbours' counts and shares take in part of that weight.", "The d shell of Pa is wide enough to take in part of the neighbours' states, so its weight in the filled states can be too high.", "The remaining notes are on the crystal's structure and ground state.", "Few compounds of Pa have been made, so a missing competing phase is likelier than usual.", "In our tests on oxides of divalent Mn or Ni, the gap in r²SCAN with a U was mostly too narrow, by up to 1.8 eV.", "r²SCAN+U can choose the wrong magnetic order, or give one to a crystal that really has none."], "values": {"filled_shells": {"Mn 3d": {"electrons_per_atom": 5.2, "centre_eV": -2.61, "lower_mark_eV": -5.0, "upper_mark_eV": -0.3}, "Pa 6d": {"electrons_per_atom": 1.6, "centre_eV": -4.69, "lower_mark_eV": -5.8, "upper_mark_eV": -2.2}, "Pa 5f": {"electrons_per_atom": 1.4, "centre_eV": -3.19, "lower_mark_eV": -5.1, "upper_mark_eV": -0.7}, "O 2p": {"electrons_per_atom": 4.8, "centre_eV": -3.72, "lower_mark_eV": -5.5, "upper_mark_eV": -1.6}}, "shares_within_0.3_eV_of_the_valence_band_top_percent": {"Mn 3d": 49, "O 2p": 38, "Pa 5f": 7, "Pa 6d": 2, "the rest": 4}, "shares_within_0.3_eV_of_the_conduction_band_bottom_percent": {"Pa 5f": 82, "Pa 6d": 6, "O 2p": 2, "Mn 3d": 1, "the rest": 9}, "shares_of_the_highest_filled_state_percent": {"Mn 3d": 47, "O 2p": 41, "Pa 5f": 7, "Pa 6d": 2, "the rest": 3}, "shares_of_the_lowest_empty_state_percent": {"Pa 5f": 72, "Pa 6d": 6, "O 2p": 3, "Mn 3d": 2, "the rest": 18}}, "structure": {"cell": {"a": 11.384, "b": 6.247, "c": 5.221, "beta": 111.12}, "sites": [["Mn", "2a", 0, 0, 0], ["Mn", "4h", 0, 0.2667, 0.5], ["Pa", "4i", 0.2705, 0, 0.8209], ["O", "4i", 0.1157, 0, 0.4397], ["O", "4i", 0.3858, 0, 0.5927], ["O", "8j", 0.1284, 0.2287, 0.9213]], "relaxed_in": "r²SCAN+U (U = 1.7 eV on Mn)", "starting_structure": "a calculated one from the Alexandria database"}, "ground_state": {"method": "r²SCAN+U", "program": "our DFT code", "energy_above_hull_meV_per_atom": 92, "magnetic_order": "antiferromagnetic"}, "run_times": {"this_property": ["Our DFT code, r²SCAN+U single point with density of states (26 atoms, 60 k-points, 648-point k-mesh for the density of states, spin-polarised): 6.7 min on 16 vCPUs (Intel Xeon)."]}}